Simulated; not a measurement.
{"fragment": "CH2CH2C(O)CHCCCH", "formula": "C7H6O", "face": "Ir(100)", "about": "Part of a network of reactions for the thermal atomic layer deposition of Ir on itself. The slab was cut from the crystal at rev-vdW-DF2's lattice (a = 3.859 Å), and is 7.7 Å thick, with its lowest 60% of atoms held. In rev-vdW-DF2 its surface energy is 22% above that of the lowest face that was tried, (111). In rev-vdW-DF2's tests of this slab with Cl, CO and an adatom, a finer k-mesh than the energies' moved an energy of adsorption by up to 0.009 eV (0.5%), a wider cell (where the site was the same) by 0.02 eV (0.9%), and more held layers by 0.06 eV (3.3%), where the percentages are of those energies' mean size. This face is as it was cut. A real clean Ir(100) takes on a denser, nearly hexagonal top layer, which many adsorbates undo, and which wasn't calculated.", "method": "Plane-wave PAW DFT. rev-vdW-DF2 made the structures and vibrations, from starts that learned potentials proposed, and r²SCAN+rVV10, optB88-vdW and RPBE are single points on those structures. optB88-vdW is close kin to rev-vdW-DF2, so their agreement shows little, and RPBE has no dispersion, so it binds large fragments too weakly. A star marks what is adsorbed. Each fragment is alone in its cell on a clean face, where a film that grows is crowded and rough. Energies are electronic, with no zero-point energy unless they say so. The slab is Ir80, with its lowest 48 atoms held, in a cell of 1.19 nm² by 25 Å, with a dipole correction. Its k-mesh is 2×2 shifted for structures and 3×3 shifted for energies, which are extrapolated from a Gaussian smearing of 0.2 eV. Each energy had a search for lower electronic states. rev-vdW-DF2's also tested for a magnet, and the other methods have spin only where it found one. Free molecules and solids were relaxed in rev-vdW-DF2 too, in cells and meshes of their own, and each method has one cutoff for them and the slab. Atoms count as bonded within 1.22 times the sum of their covalent radii plus 0.1 Å, and hollows of different stacking aren't told apart. Wavenumbers are with the slab held still, so by the reduced mass the stretch of a bond to one of its atoms is too low, by up to about half where that atom is much the lighter.", "search": "The learned potential PET-MAD relaxed 112 starts, which were made by docking it at random sites. It then tried 96 changes to the lowest. Another learned potential relaxed 144 more starts. DFT relaxed 5 of the proposed structures.", "known_errors": ["Against 9 binding energies of H, O and small molecules on Ru, Rh and Ir, derived from measurements, the mean absolute error was 0.33 eV (29% of the mean size) in rev-vdW-DF2, 0.49 (43%) in r²SCAN+rVV10, 0.33 (29%) in optB88-vdW and 0.29 (25%) in RPBE. In rev-vdW-DF2, all of them were too strong. RPBE's error is mostly that of NH₃ and two alkanes, which it binds too weakly or not at all. In rev-vdW-DF2, 7 differences between them of over 0.2 eV (0.61 on average) were 25% off, and 100% had the right sign. So rev-vdW-DF2 missed our pass mark (0.2 eV and 25%, with differences under 50% off and 85% right in sign). Trends between faces are barely tested. No measured case had a halogen, a precursor or a large ligand, or was on Mo or a compound.", "A random 75 early fragments were searched again, about three times as hard and from another seed. In rev-vdW-DF2 that found a state over 0.1 eV lower (3% of a mean formation energy) in 6 of them, by at most 0.8 eV. The larger ones among them had had about 50 to 65 starts on PET-MAD, where later ones have 112."], "first_starts_that_became_something_else_on_PET-MAD": {"cyclo[C(CCH)CH2CH2C(O)CH]*": 3, "CH2CH2C(O)CHCCC* + H*": 3, "cyclo[C(CH)CCHC(O)CH2CH2]*": 2, "cyclo[C(O)CH2CH2CHCCCH]*": 2, "others": 5}, "formation_energy_eV": {"reaction": "7 CH4(g) + H2O(g) → CH2CH2C(O)CHCCCH* + 12 H2(g)", "rev-vdW-DF2": 6.23, "r²SCAN+rVV10": 6.79, "optB88-vdW": 6.38, "RPBE": 9.22, "range": "2.99 eV, 42% of their mean size (0.56 eV without RPBE)", "signs": "agree"}, "in_rev-vdW-DF2": {"bonded": "C to 2 Ir (×3); C to 1 Ir (×3); O to 1 Ir", "bonds_to_the_slab_Å": {"C1–Ir(s)": [2.1, 2.1], "C3–Ir(s)": [2.17, 2.19], "C4–Ir(s)": [2.08, 2.19], "C5–Ir(s)": [2.41], "C7–Ir(s)": [2.19], "O8–Ir(s)": [2.02], "C12–Ir(s)": [2.13]}, "own_bonds_Å": {"C1–C3": 1.41, "C3–C4": 1.36, "C4–C5": 1.44, "C5–C7": 1.46, "C7–O8": 1.35, "C7–C9": 1.52, "C9–C12": 1.53}, "bader_charge_e": -0.89, "bader_charges_e": {"C1": -0.17, "C3": -0.26, "C4": -0.17, "C5": -0.04, "C7": 0.54, "O8": -0.97, "C9": 0.06, "C12": -0.12}, "work_function_eV": {"clean": 5.81, "with_it": 4.95}, "d_band_centre_of_the_bonded_atoms_when_clean_eV": -2.02, "largest_move_of_a_slab_atom_Å": 0.19, "wavenumbers_cm-1": "117 127 198 244 289 299 312 343 354 385 399 425 463 494 567 571 586 689 731 801 822 847 875 977 1044 1062 1068 1120 1144 1189 1215 1307 1328 1386 1397 1621 2860 2916 2970 2991 3021 3059", "poses_and_their_eV_above_it_on_the_structures_mesh": [["C to 2 Ir (×3); C to 1 Ir (×3); O to 1 Ir", 0.0], ["C to 2 Ir (×3); C to 1 Ir (×3); O to 1 Ir", 0.34], ["C to 2 Ir (×3); C to 1 Ir (×3); O to 1 Ir; H to 1 Ir", 0.37], ["C to 2 Ir (×2); C to 1 Ir (×4); O to 1 Ir", 0.41], ["C to 2 Ir (×3); C to 1 Ir (×3); O to 2 Ir", 0.49]], "structure_Å": "C1 0.00 0.00 1.57; H2 -0.01 0.53 2.53; C3 -0.03 -1.41 1.49; C4 -0.01 -2.76 1.66; C5 -0.86 -3.84 2.08; H6 -1.74 -3.59 2.69; C7 -0.43 -5.23 2.06; O8 0.90 -5.46 1.96; C9 -1.21 -6.29 2.81; H10 -0.84 -6.32 3.85; H11 -2.27 -5.99 2.83; C12 -1.07 -7.68 2.18; H13 -1.81 -8.37 2.62; H14 -0.06 -8.08 2.38; Ir(s) -1.38 0.44 0.04; Ir(s) 1.39 0.43 0.06; Ir(s) -1.44 -2.30 0.07; Ir(s) 1.39 -2.38 0.17; Ir(s) -1.38 -5.08 0.09; Ir(s) 1.45 -5.11 0.06; Ir(s) -1.35 -7.76 0.07"}, "run_times": ["a search for a fragment's poses with the learned potential PET-MAD (94 atoms): 692 s on 16 vCPUs (AMD EPYC).", "relaxations with a learned potential, and not DFT (94 atoms): 11 s on one shared H100.", "rev-vdW-DF2 relaxation of a slab, 6 runs (80 to 94 atoms): 58 to 443 s each on 16 vCPUs (AMD EPYC, Intel Xeon).", "rev-vdW-DF2 single point on a slab, with a search for lower electronic states, 3 runs (80 to 94 atoms): 29 to 721 s each on 16 vCPUs (AMD EPYC, Intel Xeon).", "r²SCAN+rVV10 single point on a slab, with a search for lower electronic states, 2 runs (80 to 94 atoms): 193 to 196 s each on 16 vCPUs (AMD EPYC).", "optB88-vdW single point on a slab, with a search for lower electronic states, 2 runs (80 to 94 atoms): 49 to 163 s each on 16 vCPUs (AMD EPYC, Intel Xeon).", "RPBE single point on a slab, with a search for lower electronic states, 2 runs (80 to 94 atoms): 56 to 146 s each on 16 vCPUs (AMD EPYC, Intel Xeon).", "rev-vdW-DF2 force constants of an adsorbate by finite differences in the DFT code, 3 runs (94 atoms): 751 to 976 s each on 16 vCPUs (AMD EPYC, Intel Xeon)."]}